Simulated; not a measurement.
{"formula": "NaTlSe", "space_group": "Pnma", "property": "spin–orbit splittings at the band edges", "method": {"name": "r²SCAN with spin–orbit coupling", "program": "dft", "known_error": "In our tests on 11 semiconductors with no atom heavier than tellurium, r²SCAN's split-off energies were typically 5% under the measured ones (in Carrier and Wei, arXiv:cond-mat/0403409), while its gaps are usually too narrow, and its spin splittings have had only one test against measurement (Sakano et al., arXiv:1205.3005)."}, "notes": ["The bands, and so the gap, were made self-consistent with spin–orbit coupling, with no atom moved.", "The crystal has an inversion, which with time reversal keeps every level twofold, so no band's spins are split.", "Coordinates of k are in the reciprocal axes of the conventional cell.", "The remaining notes are on the crystal's structure and ground state.", "The gap in r²SCAN+rVV10 is typically 20 to 30% too narrow, by our tests.", "With spin–orbit coupling a gap in r²SCAN+rVV10 is usually too narrow, so it needn't be nearer the real one than the gap without."], "values": {"r²SCAN_gap_without_the_coupling_eV": 1.48, "r²SCAN_gap_with_the_coupling_eV": 1.2, "valence_top_at": "near k = (0, 0.2, 0)", "conduction_bottom_at": "near k = (0, 0.5, 0.31)", "valence_spin_splitting_meV": 0, "valence_spin_splitting_coefficient_α_eV_Å": 0, "conduction_spin_splitting_meV": 0, "conduction_spin_splitting_coefficient_α_eV_Å": 0}, "structure": {"cell": {"a": 9.653, "b": 4.617, "c": 7.495}, "sites": [["Na", "4c", 0.1205, 0.25, 0.1004], ["Tl", "4c", 0.0786, 0.25, 0.6359], ["Se", "4c", 0.3176, 0.25, 0.3805]], "relaxed_in": "r²SCAN+rVV10", "starting_structure": "a calculated one from the Alexandria database"}, "ground_state": {"method": "r²SCAN+rVV10", "program": "dft", "energy_above_hull_meV_per_atom": 8, "magnetic_order": "none"}, "notes_on_the_results": {"notes": ["Without the coupling, neither edge is a threefold level that lies clear of the other bands, so no split-off energy is given."]}, "run_times": {"this_property": ["r²SCAN single point, 2 runs (12 atoms): 14 s (45 k-points) and 14 s (120 k-points) on 4 vCPUs (Intel Xeon).", "r²SCAN single point with band energies (12 atoms, 45 k-points, bands at 56 k-points): 5 s on 16 vCPUs (AMD EPYC).", "r²SCAN single point with band energies, 2 runs (12 atoms, 45 k-points): 16 s (bands at 27 k-points) and 26 s (bands at 41 k-points) on 4 vCPUs (Intel Xeon).", "r²SCAN+SOC single point with band energies (12 atoms, 45 k-points, with a search for the band edges over many further k-points): 18 s on 16 vCPUs (Intel Xeon).", "Together these used 11 vCPU-minutes."]}}